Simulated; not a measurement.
{"formula": "FeCO3", "space_group": "R-3c", "property": "relaxed structure and ground state", "method": {"name": "revPBE", "program": "dft", "in_general": "The crystal is relaxed with density functional theory in a plane-wave PAW code, using revPBE, a GGA functional, with spin. DFT starts from a learned potential's guess (PET-MAD or PET-OMat) where that lies near the starting structure, and from the starting structure too where the guess goes far. A few collinear magnetic orders are tried wherever a moment survives, and the relaxation keeps the starting symmetry unless such an order lowers it. All this is at 0 K, for perfectly ordered crystals, without zero-point energy, spin–orbit coupling, a Hubbard U or long-range dispersion forces."}, "values": {"volume_Å3_per_atom": 10.36, "density_g_per_cm3": 3.72, "formation_energy_eV_per_atom": -1.064, "band_gap_eV": 0.43, "least_direct_gap_eV": 0.46, "magnetic_order": "antiferromagnetic", "net_spin_moment_μB_per_formula_unit": 0.0, "largest_atomic_spin_moment_μB": 3.37}, "structure": {"cell": {"a": 4.762, "c": 15.821}, "sites": [["Fe", "6b", 0, 0, 0], ["C", "6a", 0, 0, 0.25], ["O", "18e", 0.2731, 0, 0.25]], "relaxed_in": "revPBE", "starting_structure": "a measured one from the Crystallography Open Database", "before_relaxation": {"space_group": "R-3c", "cell": {"a": 4.687, "c": 15.383}, "sites": [["Fe", "6b", 0, 0, 0], ["C", "6a", 0, 0, 0.25], ["O", "18e", 0.2743, 0, 0.25]]}}, "measured": ["Measured at an unlisted temperature: a = 4.687 Å and c = 15.383 Å (Elliot, Acta Crystallographica B, 2010; COD 2104746). The relaxed volume is 6.2% larger. In the measured cell, the relaxed fractional coordinates put every atom within 0.01 Å of its measured place."], "notes_on_the_results": {"notes": ["Relaxed FeCO₃: space group R-3c, 10 atoms in the primitive cell, 10.36 Å³ per atom, 3.72 g/cm³", "Neighbours: Fe has 6 O at 2.19 Å [FeO₆ octahedron]. C has 3 O at 1.30 Å. O has 1 C at 1.30 Å and 2 Fe at 2.19 Å. The shortest Fe–Fe distance is 3.81 Å.", "Formation energy: −1.064 eV per atom, from ferromagnetic bcc Fe (space group Im-3m), graphite (space group P6_3/mmc) and O₂ molecules.", "Magnetism: antiferromagnetic, with no net moment. Spins are opposed in all of the Fe–Fe pairs at 3.81 Å and in none at 4.76 Å. The spins form alternating (001) layers, 2.6 Å apart. The moments within atomic spheres, whose radii are about 0.4 of each atom's shortest bond and so grow with it, are Fe ±3.37 μB.", "This is the lowest state found from 17 collinear starts. On one structure close to the final one, rougher runs with fewer k-points give the states these energies in meV per Fe, by the share of Fe–Fe pairs that are opposed: this order (all at 3.81 Å and none at 4.73 Å), −16.1; 1/3 at 3.81 Å and half at 4.73 Å, −12.2; 2/3 at 3.81 Å and all at 4.73 Å, −11.8; 1/3 at 3.81 Å and all at 4.73 Å, −6.9; parallel, 0. With each relaxed and with the full k-points, this state lies 15.9 meV per Fe below parallel spins. The list leaves out further states, from −6.9 up.", "The starting symmetry leaves electrons in a partly filled degenerate level, so strains that split it were tried too, and led to this state.", "Parallel spins gain 67 meV per Fe on leaving the crystal's symmetry, under which the electrons share a degenerate level's orbitals equally. That comes from filling some of those orbitals rather than others, together with the distortion, and mostly from the filling if the atoms hardly move. The comparison of the orders allows for it.", "That distortion strains the crystal by up to 1.8% and shifts atoms by up to 0.06 Å, which is averaged out in the structure above. Before that averaging, Fe has 6 O (2 at 2.12, 2 at 2.19 and 2 at 2.27 Å).", "Band gap (revPBE): 0.43 eV, indirect, from a point near k = (0.09, 0.12, 0.81) to the zone-boundary point k = (0, 0, 1.5). The least direct gap is 0.46 eV, at the zone-boundary point k = (0, 0, 1.5). Here k is in the reciprocal axes of the conventional cell."]}, "run_times": {"this_calculation": ["revPBE single point, 19 runs: from 2 s (10 atoms, 196 k-points, light settings) to 25 s (20 atoms, 100 k-points, spin-polarised, light settings) on 4 vCPUs (AMD EPYC), summing to 3.7 min.", "revPBE single point, 12 runs (spin-polarised): from 5 s (10 atoms, 128 k-points, light settings) to 96 s (10 atoms, 432 k-points) on 16 vCPUs, summing to 5.9 min.", "revPBE relaxation, 5 runs (spin-polarised): from 7 s (10 atoms, 432 k-points, 4 steps) to 3.9 min (10 atoms, 180 k-points, 18 steps) on 16 vCPUs (AMD EPYC), summing to 6.6 min.", "revPBE relaxation, with its SCF unconverged (10 atoms, 180 k-points, spin-polarised, 1 step): 24 s on 16 vCPUs (AMD EPYC).", "revPBE single point with band energies, 2 runs (10 atoms, 432 k-points, spin-polarised): 26 s (bands at 53 k-points) and 37 s (bands at 603 k-points) on 16 vCPUs (AMD EPYC).", "Together these used 4.0 vCPU-hours."]}}